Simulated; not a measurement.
{"formula": "La2Co", "space_group": "C2/m", "property": "orbital make-up of the electronic states", "method": {"name": "r²SCAN, with Löwdin's projections of the states", "program": "our DFT code", "known_error": "In our tests on 61 crystals, our DFT code and VASP agreed within 0.05 eV on a centre and 1 point on a share nine times in ten, but another choice of orbitals often changes a share by 10 to 60% of itself, and typically moves a centre by 0.1 eV, or by 0.3 for an early metal's d and 0.7 for a metal's p."}, "notes": ["Our DFT code projects the states on free atoms' orbitals, made orthogonal by Löwdin's method, and our own script averages over energy, so counts and shares are approximate.", "A shell's centre is the mean energy of the middle 80% of its filled states, over all its element's atoms, and its marks are the means around their 10% and 90% points. Its count includes its share of the bonds, so a formally empty shell has one too.", "Energies are from the Fermi level, and states are counted down to −12 eV, or −17 for La 5d. A shell may have gaps between its marks, so its centre is a mean and needn't be a level. Weight in a distant band can pull a mark far out, and the centre too.", "Densities of states are of both spins, and are converged to about 5%, except beside narrow peaks and in dips. Those at the Fermi level are averaged over about 0.1 eV, so beside a steep edge they take in its tail.", "The rest of the states lies in shells that aren't named, such as most elements' outer s, or in no orbital, as between the atoms. Most metals' empty p shells aren't projected on, so their neighbours' counts and shares take in part of that weight.", "The d shell of La is wide enough to take in part of the neighbours' states, so its weight in the filled states and at the Fermi level can be too high.", "The f shell of La is empty in the free atom, so its count is mixed in from other states, and its weight in the filled states and at the Fermi level depends much on the projection.", "The remaining notes are on the crystal's structure and ground state.", "r²SCAN puts the magnetic metals Cr, Fe and Co too low in energy beside many of their compounds, so one that has been made can seem unstable, most of all where that element is among its competing phases."], "caution": "The crystal's structure or ground state is in some doubt; see the notes after the results.", "structure": {"cell": {"a": 13.528, "b": 3.846, "c": 8.865, "beta": 131.97}, "sites": [["La", "4i", 0.0596, 0, 0.2624], ["La", "4i", 0.285, 0, 0.2117], ["Co", "4i", 0.4102, 0, 1.0107]], "relaxed_in": "r²SCAN", "starting_structure": "a calculated one from the Alexandria database"}, "values": {"filled_shells": {"La 5d": {"electrons_per_atom": 2.3, "centre_eV": -1.6, "lower_mark_eV": -2.8, "upper_mark_eV": -0.3}, "La 4f": {"electrons_per_atom": 0.2, "centre_eV": -1.42, "lower_mark_eV": -2.4, "upper_mark_eV": -0.3}, "Co 3d": {"electrons_per_atom": 7.9, "centre_eV": -1.74, "lower_mark_eV": -2.5, "upper_mark_eV": -1.0}}, "states_at_the_fermi_level_per_eV_per_atom": 0.65, "mean_states_per_eV_per_atom_in_ranges_from_the_fermi_level": {"−1.5 to 0 eV": 1.2, "−0.3 to 0 eV": 0.81, "0 to 0.3 eV": 0.76, "0 to 1.5 eV": 1.33}, "shares_at_the_fermi_level_percent": {"La 5d": 58, "Co 3d": 17, "La 4f": 6, "the rest": 19}, "states_at_the_fermi_level_per_eV_per_atom_of_its_element": {"La 5d": 0.56, "La 4f": 0.06, "Co 3d": 0.33}}, "ground_state": {"method": "r²SCAN", "program": "our DFT code", "energy_above_hull_meV_per_atom": 59, "magnetic_order": "none"}, "notes_on_the_results": {"notes": ["Within 1.5 eV of the Fermi level the density of states, per eV and atom and averaged over about 0.1 eV, is highest (2.78) at the lower end of that range. Within 1.5 eV of the Fermi level it is lowest (0.64) at +0.05 eV.", "The remaining notes are on the crystal's structure and ground state.", "The crystal's relaxation moved far from the starting structure.", "Another structure of this formula, one from Alexandria in space group Pnma, lies 29 meV per atom below the crystal."]}, "run_times": {"this_property": ["Our DFT code, r²SCAN single point with density of states (6 atoms, 10×10×10 k-mesh, 18×18×18 k-mesh for the density of states): 2.4 min on 16 vCPUs (Intel Xeon)."]}}